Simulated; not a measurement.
{"formula": "Zr4FePd", "space_group": "P4/mcc", "property": "altermagnetism and spin splitting", "method": {"name": "r²SCAN", "program": "dft", "known_error": "Its classing of a given order agreed with a second analysis for all 137 antiferromagnets in our tests, so it is as sure as the calculated order and structure."}, "notes": ["The remaining notes are on the crystal's structure and ground state.", "r²SCAN puts the magnetic metals Cr, Fe and Co too low in energy beside many of their compounds, so one that has been made can seem unstable, most of all where that element is among its competing phases.", "r²SCAN can give a metal moments that are too large, or that the real one lacks, and can choose the wrong order."], "caution": "The crystal's structure or ground state is in some doubt; see the notes after the results.", "values": {"is_altermagnet": false, "largest_spin_moment_within_a_sphere_μB": 2.06}, "structure": {"cell": {"a": 6.594, "c": 5.398}, "sites": [["Zr", "8m", 0.1544, 0.3285, 0], ["Fe", "2a", 0, 0, 0.25], ["Pd", "2c", 0.5, 0.5, 0.25]], "relaxed_in": "r²SCAN", "starting_structure": "a calculated one from the Alexandria database"}, "ground_state": {"method": "r²SCAN", "program": "dft", "energy_above_hull_meV_per_atom": 59, "magnetic_order": "antiferromagnetic"}, "notes_on_the_results": {"notes": ["In the calculated order, spins are parallel out to 5.40 Å, and opposed in half of the Fe–Fe pairs at 6.59 Å and in half at 7.12 Å. The real crystal's pattern can be another.", "It isn't an altermagnet, since a translation takes one spin's atoms to the other's, which makes the two spins' bands the same at every k-point. None of the orders that were searched is one.", "The remaining notes are on the crystal's structure and ground state.", "In its magnetic order, a distortion strains the crystal by up to 1.5% and shifts atoms by up to 0.01 Å, which is averaged out in the structure that is given."]}}